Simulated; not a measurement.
{"formula": "MnRh6Zn", "space_group": "P4/mmm", "property": "Bader charges", "method": {"name": "r²SCAN, with Bader's analysis of the density", "program": "our DFT code", "known_error": "In our tests on over 100 crystals, our DFT code's and VASP's mean charges of an element differed by 0.01 e in the median, and by about 0.3 e at most, in perchlorates, where our DFT code's match a calculation with all the electrons."}, "notes": ["A Bader charge is not an oxidation state: in a salt it's usually smaller, and in an alloy it also counts how the atoms share the space.", "Our own script averages the atoms' charges, and gives any maximum of the density on a bond between two like atoms of a non-metal or metalloid to those atoms.", "Electrons between the atoms, as in an electride, count as an atom's unless the density has a maximum there.", "The remaining notes are on the crystal's structure and ground state.", "r²SCAN can give a metal moments that are too large, or that the real one lacks, and can choose the wrong order."], "structure": {"cell": {"a": 5.376, "c": 3.78}, "sites": [["Mn", "1a", 0, 0, 0], ["Rh", "2f", 0, 0.5, 0], ["Rh", "4k", 0.2491, 0.2491, 0.5], ["Zn", "1c", 0.5, 0.5, 0]], "relaxed_in": "r²SCAN", "starting_structure": "a calculated one from the Alexandria database"}, "values": {"mean_charges_e": {"Mn": 0.92, "Rh": -0.24, "Zn": 0.55}, "mean_basin_volumes_Å3": {"Mn": 9.7, "Rh": 14.9, "Zn": 10.2}}, "ground_state": {"method": "r²SCAN", "program": "our DFT code", "energy_above_hull_meV_per_atom": 54, "magnetic_order": "antiferromagnetic"}, "run_times": {"this_property": ["Our DFT code, r²SCAN single point with Bader charges (16 atoms, 400 k-points, spin-polarised): 39 s on 16 vCPUs (AMD EPYC)."]}}